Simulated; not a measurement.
{"formula": "Y4AuC2Sb", "space_group": "P-6m2", "property": "relaxed structure and formation energy", "method": {"name": "r²SCAN", "program": "dft", "known_error": "On alloys and other crystals with few anions or none in our tests, it missed measured formation enthalpies by 0.05 eV per atom and volumes by 1.5% on average. Its competing phases and elements may have used any of our builds. Put on one zero, their energies agreed within 0.13 meV per atom in nine of ten, but about one magnetic run in fifty ended in another state."}, "notes": ["A learned potential took the relaxation's first steps, and DFT finished it. No distortion of lower symmetry was looked for, except any that an order of spins or orbitals brings, so the crystal may be unstable against one.", "The values with spin–orbit coupling rest on a further run, with no atom moved. All the others leave it out.", "The hull is built from a list of measured and predicted phases of these elements, in the same method. Most of those were relaxed by a learned potential and then loosely by DFT, which in a few left the potential's cell as it was.", "In our tests the cohesive energies of 22 transition metals missed by 0.4 eV per atom on average, and a compound carries its elements' errors in proportion.", "The states at the Fermi level are averaged over about 0.1 eV.", "A label such as Y1 counts that element's sites, in the structure's order.", "Our list of phases has no other structure of this formula, so none was compared."], "structure": {"cell": {"a": 3.7, "c": 14.376}, "sites": [["Y", "2g", 0, 0, 0.3329], ["Y", "2h", "1/3", "2/3", 0.1478], ["Au", "1a", 0, 0, 0], ["C", "2i", "2/3", "1/3", 0.2402], ["Sb", "1d", "1/3", "2/3", 0.5]], "relaxed_in": "r²SCAN", "before_relaxation": {"source": "a calculated one from the Open Quantum Materials Database", "space_group": "P-6m2", "cell": {"a": 3.681, "c": 14.623}, "sites": [["Y", "2g", 0, 0, 0.3326], ["Y", "2h", "1/3", "2/3", 0.1502], ["Au", "1a", 0, 0, 0], ["C", "2i", "2/3", "1/3", 0.2414], ["Sb", "1d", "1/3", "2/3", 0.5]]}}, "values": {"formation_energy_eV_per_atom": -0.713, "energy_above_hull_meV_per_atom": 111, "cohesive_energy_eV_per_atom": 5.42, "band_gap_eV": 0.0, "states_at_fermi_level_per_eV_per_atom": 0.46, "unenhanced_sommerfeld_coefficient_mJ_per_K2_per_mol_of_atoms": 1.09, "density_g_per_cm3": 6.8, "volume_Å3_per_atom": 21.3, "magnetic_order": "none", "formation_energy_with_spin_orbit_eV_per_atom": -0.716, "band_gap_with_spin_orbit_eV": 0.0, "states_at_fermi_level_with_spin_orbit_per_eV_per_atom": 0.44, "dimensions_of_bonding": 3, "is_polar": false, "nearest_neighbours_Å": {"Y–C": 2.51, "Y–Au": 3.01, "Y–Sb": 3.21}, "neighbours": {"Y1": "3 C at 2.52 Å, 3 Sb at 3.21 Å and 9 Y (3 at 3.41 and 6 at 3.70 Å)", "Y2": "3 C at 2.51 Å, 3 Au at 3.01 Å and 9 Y (3 at 3.41 and 6 at 3.70 Å)", "Au": "6 Y at 3.01 Å [trigonal prism]", "C": "6 Y (3 at 2.51 and 3 at 2.52 Å) [CY₆ octahedron, angles 85 to 95°]", "Sb": "6 Y at 3.21 Å [distorted trigonal prism]"}, "shortest_distances_of_other_pairs_Å": {"Au–Au": 3.7, "Sb–Sb": 3.7}, "lowest_mixture_of_other_formulas": [{"formula": "Y3C4", "space_group": "P4/mnc", "share_of_atoms": 0.35, "formation_energy_eV_per_atom": -0.475, "structure_is_from": "the Materials Project"}, {"formula": "YAu", "space_group": "Cmcm", "share_of_atoms": 0.25, "formation_energy_eV_per_atom": -0.957, "structure_is_from": "the Materials Project"}, {"formula": "Y3CSb", "space_group": "Cmcm", "share_of_atoms": 0.25, "formation_energy_eV_per_atom": -0.834, "structure_is_from": "OQMD"}, {"formula": "YSb", "space_group": "Fm-3m", "share_of_atoms": 0.15, "formation_energy_eV_per_atom": -1.399, "structure_is_from": "the Materials Project"}], "energy_above_that_mixture_meV_per_atom": 111}, "notes_on_the_results": {"notes": ["Through its 3 C, each Y shares edges with 3 Y, and corners with 9 Y (Y–C–Y 95 to 180°). That count leaves out Au and Sb.", "The formation energy is relative to hcp Y (ferromagnetic in r²SCAN, unlike the real metal; the moments lower that metal by about 40 meV per Y atom), fcc Au, graphite and rhombohedral Sb.", "No lower state came from starting with parallel spins. The first, coarse run had moments, which died in the relaxation."]}, "run_times": {"relaxation_and_ground_state": ["The learned potential PET-MAD, first guess at the structure, which DFT may not use (8 atoms): 13 s on 4 vCPUs (Intel Xeon).", "r²SCAN single point, 5 runs (8 atoms): from 7 s (300 k-points, light settings) to 16 s (72 k-points, spin-polarised) on 4 vCPUs, summing to 64 s.", "r²SCAN relaxation, 2 runs (8 atoms, 300 k-points, spin-polarised, 5 steps): 15 to 16 s each on 16 vCPUs (AMD EPYC).", "r²SCAN single point with band energies (8 atoms, 363 k-points, bands at 124 k-points): 24 s on 4 vCPUs (AMD EPYC).", "r²SCAN single point with density of states (8 atoms, 128 k-points, 1,024-point k-mesh for the density of states): 15 s on 4 vCPUs (Intel Xeon).", "r²SCAN+SOC single point with density of states (8 atoms, 128 k-points, 1,024-point k-mesh for the density of states): 15 s on 16 vCPUs (AMD EPYC).", "Together these used 20 vCPU-minutes."]}}